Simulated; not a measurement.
{"formula": "Pt2PdSb", "space_group": "P4/mmm", "property": "plasma frequency and Fermi velocity", "method": {"name": "r²SCAN", "program": "The DFT code and BoltzTraP2 26.3.1", "known_error": "In our tests on 28 metals, its plasma frequencies missed the measured ones by 13% in the median and were mostly too high, most of all in the magnets Fe and FeSn, at 1.7 and 2.6 times the measured."}, "notes": ["BoltzTraP2 interpolated the bands from 292 irreducible k-points. The sums over the Fermi surface are at 300 K, without spin–orbit coupling. The plasma frequency is Drude's, unscreened. All electrons are taken to have one mean free path λ, which isn't calculated. Correlations that make electrons heavier are left out."], "structure": {"cell": {"a": 4.012, "c": 4.101}, "sites": [["Pt", "2e", 0, 0.5, 0.5], ["Pd", "1a", 0, 0, 0], ["Sb", "1c", 0.5, 0.5, 0]], "relaxed_in": "r²SCAN", "starting_structure": "a calculated one from the Alexandria database"}, "values": {"plasma_frequency_eV": 4.46, "rms_fermi_velocity_1e5_m_per_s": 3.55, "resistivity_times_mean_free_path_1e-16_ohm_m2": 11.1, "lowest_plasma_frequency_eV": 3.98, "highest_plasma_frequency_eV": 5.28, "resistivity_times_mean_free_path_along_best_axis_1e-16_ohm_m2": 7.73, "resistivity_times_mean_free_path_along_worst_axis_1e-16_ohm_m2": 14.1}, "ground_state": {"method": "r²SCAN", "program": "dft", "energy_above_hull_meV_per_atom": 112, "magnetic_order": "none"}, "notes_on_the_results": {"notes": ["The plasma frequency is 3.98 eV in the ab plane and 5.28 along c, with a root mean square of 4.46. On their own k-mesh, these sums have 0.99 states per eV and atom at the Fermi level.", "The resistivity times λ is 14.1 × 10⁻¹⁶ Ω m² in the ab plane and 7.73 along c, with a harmonic mean of 11.1."]}, "run_times": {"this_property": ["r²SCAN single point with band energies, 3 runs (4 atoms, 640 k-points): from 5 s (bands at 115 k-points) to 10 s (bands at 320 k-points) on 4 vCPUs (AMD EPYC), summing to 21 s.", "BoltzTraP2, band interpolation and Boltzmann transport, 2 runs (4 atoms, 4 bands): 6 s (115 irreducible k-points) and 8 s (292 irreducible k-points) on 4 vCPUs (Intel Xeon).", "Together these used 2.3 vCPU-minutes."]}}